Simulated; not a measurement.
{"formula": "CaZnOSe", "space_group": "Cmc2_1", "property": "band gap", "method": {"name": "HSE06, without phonons or spin–orbit coupling, but for the values that name the coupling", "program": "dft", "known_error": "In our tests on 150 semiconductors to which it gave 1 to 4 eV, HSE06 missed the measured gap by 0.3 eV on average, and was up to about 1 eV too narrow in ionic ones."}, "structure": {"cell": {"a": 3.873, "b": 13.333, "c": 5.888}, "sites": [["Ca", "4a", 0, 0.1541, 0], ["Zn", "4a", 0, 0.442, 0.1115], ["O", "4a", 0, 0.4338, 0.4462], ["Se", "4a", 0, 0.1639, 0.4966]], "relaxed_in": "r²SCAN", "starting_structure": "a calculated one from the Open Quantum Materials Database"}, "values": {"band_gap_eV": 3.21, "gap_type": "direct", "valence_top_at": "Γ", "conduction_bottom_at": "Γ", "least_direct_gap_eV": 3.21, "band_gap_with_spin_orbit_eV": 3.18}, "ground_state": {"method": "r²SCAN", "program": "dft", "energy_above_hull_meV_per_atom": 36, "band_gap_eV": 2.67, "magnetic_order": "none"}, "notes_on_the_results": {"notes": ["The gap with spin–orbit coupling is HSE06's, less the 0.03 eV that the coupling takes from the gap in r²SCAN on this structure."]}, "run_times": {"this_property": ["HSE06 single point with band energies (8 atoms, 72 k-points, bands at 2 k-points): 22 s on 16 vCPUs (AMD EPYC).", "r²SCAN+SOC single point with band energies (8 atoms, 60 k-points, with a search for the band edges over many further k-points): 21 s on 16 vCPUs (AMD EPYC).", "Together these used 11 vCPU-minutes.", "Of these, the runs added for a study of the band edges with spin–orbit coupling (methods run: r²SCAN+SOC) used 5.6 vCPU-minutes.", "A calculation may also rest on runs that weren't added for it."]}}